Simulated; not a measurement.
{"formula": "Pr2(C2O4)(HPO3)2·4H2O", "space_group": "P-1", "property": "phonon spectrum", "method": {"name": "harmonic phonons by finite displacements in r²SCAN", "program": "Our DFT code for the forces and phonopy 4.13 for the interpolation, with our own scripts for the force constants and sums", "known_error": "In our tests of r²SCAN on insulators without moments, the highest optical frequency at Γ, without any longitudinal shift, was typically 1.3% from the measured one (91 crystals) and the entropy at 298 K 1.2% (62), with nine in ten within about 6 and 4%, but one soft polar mode was 30% too low."}, "notes": ["The force constants are from frozen waves at 8 distinct wavevectors, on a superlattice that is at least 13 Å across.", "The LO–TO splitting is from Born charges and ε∞ found by perturbation theory in our DFT code with r²SCAN.", "The optical frequencies at Γ are without the shift of the longitudinal modes.", "The sums over the modes are given whether or not the crystal survives to each temperature, and leave out anharmonicity and thermal expansion.", "The sums also lack the part of the 4f electrons that are held in the core.", "An instability between the calculated wavevectors could be missed, as could a weak one to a uniform strain.", "The Debye temperature is that of a Debye spectrum with the same mean frequency, and can lie far from the usual one, which rests on the sound waves.", "Wavevectors q are in the reciprocal axes of the conventional cell.", "Our tests of these vibrations against measurement had no crystal with a partly filled 4f shell in the core.", "The remaining notes are on the crystal's structure and ground state.", "Pr is calculated as trivalent, with its 4f electrons held in the core, so their moment and levels are left out. Its PAW file is pslibrary's, regenerated with an added f projector that was set by agreement with VASP.", "Pr's filled 4f level can really lie above the anions' bands, and narrow the gap greatly.", "The gap in r²SCAN is usually too narrow, unless a real 4f level lies inside it."], "caution": "Some of these results are doubtful; see the notes after them.", "values": {"has_imaginary_modes": false, "highest_frequency_cm-1": 3686, "optical_frequencies_at_gamma_cm-1": [54, 65, 80, 83, 90, 105, 107, 114, 116, 120, 126, 129, 132, 141, 145, 146, 154, 165, 166, 173, 186, 192, 210, 217, 233, 235, 239, 254, 254, 266, 277, 278, 340, 344, 374, 400, 420, 437, 451, 479, 504, 519, 525, 535, 542, 546, 568, 591, 592, 599, 639, 677, 685, 686, 793, 813, 822, 857, 919, 993, 997, 1001, 1010, 1014, 1042, 1043, 1048, 1116, 1121, 1354, 1476, 1620, 1623, 1658, 1672, 1677, 1679, 2503, 2504, 3362, 3363, 3530, 3530, 3605, 3613, 3673, 3674], "highest_longitudinal_frequency_at_gamma_cm-1": 3686, "frequencies_at_zone_boundary_cm-1": {"q = (0, 0, 1/2)": [26, 41, 45, 71, 73, 79, 86, 87, 99, 100, 104, 105, 120, 125, 129, 131, 133, 146, 149, 165, 172, 178, 181, 184, 188, 210, 222, 231, 236, 242, 248, 258, 265, 280, 282, 340, 350, 373, 406, 421, 442, 448, 479, 503, 515, 524, 527, 552, 553, 575, 594, 598, 609, 639, 678, 685, 686, 793, 814, 823, 857, 919, 994, 997, 1002, 1010, 1014, 1042, 1044, 1048, 1115, 1128, 1354, 1476, 1623, 1629, 1658, 1675, 1679, 1714, 2503, 2505, 3366, 3374, 3530, 3532, 3608, 3615, 3674, 3680], "q = (0, 1/2, 0)": [36, 57, 60, 64, 69, 82, 86, 97, 98, 111, 111, 114, 118, 127, 129, 139, 150, 156, 157, 160, 162, 172, 174, 178, 188, 202, 214, 230, 239, 248, 253, 257, 262, 278, 300, 335, 349, 384, 421, 431, 442, 445, 477, 501, 522, 527, 535, 542, 543, 573, 591, 597, 601, 647, 667, 689, 691, 805, 814, 816, 857, 919, 994, 996, 1002, 1007, 1042, 1043, 1063, 1066, 1113, 1120, 1359, 1476, 1616, 1637, 1667, 1670, 1676, 1677, 2503, 2504, 3359, 3368, 3526, 3554, 3608, 3610, 3673, 3676], "q = (1/2, 0, 0)": [40, 48, 51, 73, 75, 80, 88, 98, 98, 102, 104, 120, 121, 130, 134, 137, 142, 151, 156, 161, 164, 174, 176, 191, 199, 211, 219, 232, 236, 253, 256, 265, 266, 278, 283, 342, 343, 391, 405, 427, 433, 443, 480, 505, 514, 518, 530, 546, 546, 571, 592, 602, 603, 655, 660, 687, 694, 795, 818, 823, 858, 919, 995, 996, 1001, 1010, 1024, 1039, 1043, 1045, 1116, 1190, 1356, 1476, 1621, 1622, 1659, 1666, 1680, 1690, 2503, 2504, 3363, 3370, 3530, 3533, 3606, 3613, 3672, 3680], "q = (0, 1/2, 1/2)": [43, 52, 63, 67, 71, 77, 86, 89, 92, 99, 112, 119, 127, 130, 130, 142, 150, 155, 156, 160, 163, 168, 168, 174, 192, 210, 214, 235, 239, 245, 248, 252, 272, 282, 303, 343, 343, 380, 410, 432, 435, 448, 477, 502, 509, 525, 537, 541, 556, 583, 595, 596, 600, 648, 668, 687, 696, 804, 811, 818, 857, 919, 993, 996, 1002, 1004, 1043, 1043, 1058, 1067, 1115, 1116, 1357, 1477, 1616, 1630, 1668, 1671, 1675, 1680, 2504, 2504, 3360, 3379, 3528, 3542, 3611, 3611, 3674, 3676], "q = (1/2, 1/2, 1/2)": [45, 49, 68, 71, 83, 88, 89, 97, 102, 108, 110, 119, 125, 126, 137, 141, 145, 154, 154, 167, 170, 174, 178, 179, 197, 217, 225, 238, 240, 242, 252, 254, 264, 278, 299, 341, 348, 393, 394, 431, 433, 445, 481, 505, 512, 513, 532, 533, 541, 594, 597, 598, 603, 656, 657, 691, 698, 802, 815, 815, 858, 919, 992, 994, 999, 1005, 1036, 1043, 1050, 1052, 1133, 1147, 1356, 1477, 1618, 1626, 1661, 1669, 1681, 1686, 2503, 2504, 3359, 3373, 3528, 3535, 3610, 3612, 3672, 3680], "q = (1/2, 0, 1/2)": [47, 50, 56, 69, 82, 86, 89, 96, 99, 104, 105, 115, 125, 125, 135, 137, 144, 149, 155, 159, 161, 170, 171, 193, 196, 219, 224, 232, 240, 249, 256, 256, 261, 281, 290, 336, 348, 394, 395, 429, 439, 440, 480, 506, 508, 523, 532, 540, 546, 566, 598, 598, 610, 659, 663, 686, 694, 796, 816, 821, 858, 919, 994, 996, 1002, 1011, 1022, 1040, 1043, 1045, 1113, 1160, 1356, 1476, 1621, 1629, 1661, 1666, 1679, 1700, 2503, 2505, 3366, 3366, 3528, 3535, 3607, 3615, 3672, 3682], "q = (1/2, 1/2, 0)": [51, 56, 66, 71, 80, 84, 92, 95, 101, 106, 108, 116, 124, 130, 140, 145, 146, 152, 154, 168, 169, 173, 177, 184, 200, 220, 223, 228, 238, 241, 250, 262, 264, 277, 295, 344, 345, 393, 397, 430, 438, 438, 483, 504, 505, 522, 533, 540, 541, 590, 594, 600, 603, 650, 659, 688, 697, 803, 812, 819, 858, 919, 993, 994, 1000, 1006, 1036, 1042, 1048, 1053, 1140, 1144, 1357, 1476, 1618, 1631, 1661, 1668, 1682, 1683, 2503, 2503, 3359, 3371, 3528, 3539, 3610, 3610, 3671, 3680]}, "dispersion_cm-1": {"(ζ, 0, 0)": {"ζ = 0": [0, 0, 0, 57, 65, 80, 83, 90, 105, 107, 114, 117, 120, 126, 129, 132, 141, 145, 146, 154, 165, 166, 175, 186, 192, 210, 217, 233, 235, 252, 254, 265, 269, 278, 298, 340, 345, 381, 415, 423, 437, 451, 481, 504, 519, 526, 537, 542, 547, 568, 592, 599, 606, 645, 677, 685, 686, 793, 813, 831, 857, 919, 994, 997, 1002, 1010, 1014, 1042, 1045, 1048, 1116, 1183, 1357, 1476, 1621, 1623, 1658, 1677, 1679, 1680, 2503, 2504, 3363, 3371, 3530, 3534, 3606, 3613, 3673, 3678], "ζ = 1/4*": [25, 31, 53, 65, 72, 80, 91, 93, 98, 104, 110, 118, 121, 127, 132, 135, 139, 146, 153, 159, 162, 167, 177, 187, 197, 210, 217, 230, 241, 248, 257, 264, 269, 278, 292, 340, 344, 385, 412, 424, 435, 448, 480, 504, 517, 525, 529, 545, 547, 570, 592, 600, 605, 649, 669, 685, 692, 794, 815, 828, 858, 919, 994, 997, 1001, 1010, 1019, 1042, 1044, 1046, 1116, 1186, 1357, 1476, 1621, 1623, 1658, 1670, 1679, 1686, 2503, 2504, 3363, 3371, 3530, 3533, 3606, 3613, 3673, 3679], "ζ = 1/2": [40, 48, 51, 73, 75, 80, 88, 98, 98, 102, 104, 120, 121, 130, 134, 137, 142, 151, 156, 161, 164, 174, 176, 191, 199, 211, 219, 232, 236, 253, 256, 265, 266, 278, 283, 342, 343, 391, 405, 427, 433, 443, 480, 505, 514, 518, 530, 546, 546, 571, 592, 602, 603, 655, 660, 687, 694, 795, 818, 823, 858, 919, 995, 996, 1001, 1010, 1024, 1039, 1043, 1045, 1116, 1190, 1356, 1476, 1621, 1622, 1659, 1666, 1680, 1690, 2503, 2504, 3363, 3370, 3530, 3533, 3606, 3613, 3672, 3680]}, "(0, ζ, 0)": {"ζ = 0": [0, 0, 0, 57, 65, 80, 83, 90, 105, 107, 114, 116, 120, 126, 129, 132, 143, 145, 146, 154, 165, 169, 174, 186, 196, 210, 220, 233, 235, 241, 254, 255, 265, 278, 301, 340, 347, 383, 415, 433, 437, 451, 480, 504, 519, 528, 535, 542, 550, 568, 592, 592, 599, 639, 677, 685, 693, 794, 813, 829, 857, 919, 993, 997, 1004, 1010, 1042, 1043, 1048, 1066, 1116, 1123, 1360, 1476, 1623, 1624, 1658, 1675, 1679, 1686, 2503, 2504, 3363, 3364, 3530, 3551, 3605, 3613, 3673, 3675], "ζ = 1/4*": [26, 33, 59, 61, 75, 81, 82, 86, 104, 106, 112, 113, 118, 127, 131, 137, 145, 145, 153, 157, 162, 171, 175, 183, 195, 205, 216, 234, 237, 242, 249, 261, 264, 277, 301, 337, 348, 384, 418, 433, 437, 450, 478, 502, 520, 530, 532, 541, 548, 571, 591, 595, 600, 642, 673, 686, 693, 799, 813, 824, 857, 919, 993, 997, 1003, 1009, 1042, 1043, 1054, 1068, 1114, 1122, 1359, 1476, 1618, 1633, 1659, 1675, 1678, 1682, 2503, 2504, 3360, 3367, 3528, 3553, 3606, 3612, 3673, 3675], "ζ = 1/2": [36, 57, 60, 64, 69, 82, 86, 97, 98, 111, 111, 114, 118, 127, 129, 139, 150, 156, 157, 160, 162, 172, 174, 178, 188, 202, 214, 230, 239, 248, 253, 257, 262, 278, 300, 335, 349, 384, 421, 431, 442, 445, 477, 501, 522, 527, 535, 542, 543, 573, 591, 597, 601, 647, 667, 689, 691, 805, 814, 816, 857, 919, 994, 996, 1002, 1007, 1042, 1043, 1063, 1066, 1113, 1120, 1359, 1476, 1616, 1637, 1667, 1670, 1676, 1677, 2503, 2504, 3359, 3368, 3526, 3554, 3608, 3610, 3673, 3676]}, "(0, 0, ζ)": {"ζ = 0": [0, 0, 0, 54, 65, 80, 84, 90, 105, 107, 114, 120, 122, 126, 131, 132, 142, 145, 148, 154, 165, 166, 174, 186, 192, 210, 222, 235, 238, 241, 254, 265, 269, 277, 278, 340, 352, 374, 405, 421, 437, 451, 479, 504, 519, 525, 535, 542, 558, 568, 592, 599, 609, 639, 677, 685, 687, 794, 813, 824, 857, 919, 993, 997, 1002, 1010, 1014, 1042, 1044, 1048, 1116, 1129, 1354, 1476, 1623, 1626, 1658, 1676, 1679, 1717, 2503, 2505, 3363, 3377, 3530, 3532, 3609, 3613, 3673, 3681], "ζ = 1/4*": [18, 27, 40, 50, 71, 78, 84, 90, 100, 104, 110, 111, 118, 127, 130, 134, 139, 143, 150, 158, 168, 174, 177, 186, 190, 209, 223, 231, 239, 241, 252, 260, 266, 279, 281, 340, 351, 373, 405, 421, 439, 450, 479, 504, 517, 526, 529, 546, 556, 572, 593, 598, 609, 639, 677, 685, 687, 793, 814, 823, 857, 919, 994, 997, 1002, 1010, 1014, 1042, 1044, 1048, 1115, 1129, 1354, 1476, 1623, 1628, 1658, 1676, 1679, 1716, 2503, 2505, 3364, 3376, 3530, 3532, 3609, 3614, 3673, 3681], "ζ = 1/2": [26, 41, 45, 71, 73, 79, 86, 87, 99, 100, 104, 105, 120, 125, 129, 131, 133, 146, 149, 165, 172, 178, 181, 184, 188, 210, 222, 231, 236, 242, 248, 258, 265, 280, 282, 340, 350, 373, 406, 421, 442, 448, 479, 503, 515, 524, 527, 552, 553, 575, 594, 598, 609, 639, 678, 685, 686, 793, 814, 823, 857, 919, 994, 997, 1002, 1010, 1014, 1042, 1044, 1048, 1115, 1128, 1354, 1476, 1623, 1629, 1658, 1675, 1679, 1714, 2503, 2505, 3366, 3374, 3530, 3532, 3608, 3615, 3674, 3680]}}, "density_of_states": {"bin_width_cm-1": 200, "percent_of_modes": [28, 15, 15, 6, 7, 9, 1, 1, 7, 0, 0, 0, 2, 0, 0, 0, 2, 2, 4]}, "mean_frequency_cm-1": 864, "mean_frequency_by_element_cm-1": {"Pr": 144, "H": 1629, "C": 969, "P": 582, "O": 447}, "debye_temperature_of_the_mean_frequency_K": 1658, "widest_gap_cm-1": 852, "branch_groups": [{"branches": 35, "range_cm-1": [0, 319], "kinetic_energy_percent": {"O": 70, "Pr": 17}}, {"branches": 2, "range_cm-1": [335, 352], "kinetic_energy_percent": {"O": 81, "H": 11}}, {"branches": 5, "range_cm-1": [373, 454], "kinetic_energy_percent": {"O": 53, "H": 39}}, {"branches": 1, "range_cm-1": [477, 483], "kinetic_energy_percent": {"C": 61, "O": 28, "H": 11}}, {"branches": 10, "range_cm-1": [501, 627], "kinetic_energy_percent": {"O": 47, "H": 39, "P": 11}}, {"branches": 4, "range_cm-1": [639, 698], "kinetic_energy_percent": {"H": 92}}, {"branches": 1, "range_cm-1": [793, 805], "kinetic_energy_percent": {"O": 57, "H": 23, "C": 20}}, {"branches": 2, "range_cm-1": [811, 838], "kinetic_energy_percent": {"H": 84, "O": 13}}, {"branches": 1, "range_cm-1": [857, 858], "kinetic_energy_percent": {"C": 87, "O": 12}}, {"branches": 1, "range_cm-1": [918, 920], "kinetic_energy_percent": {"O": 72, "C": 27}}, {"branches": 8, "range_cm-1": [992, 1077], "kinetic_energy_percent": {"H": 46, "O": 40, "P": 14}}, {"branches": 2, "range_cm-1": [1111, 1190], "kinetic_energy_percent": {"O": 56, "P": 43}}, {"branches": 1, "range_cm-1": [1354, 1363], "kinetic_energy_percent": {"O": 56, "C": 44}}, {"branches": 1, "range_cm-1": [1476, 1477], "kinetic_energy_percent": {"C": 63, "O": 36}}, {"branches": 2, "range_cm-1": [1616, 1637], "kinetic_energy_percent": {"H": 58, "C": 28, "O": 14}}, {"branches": 4, "range_cm-1": [1657, 1720], "kinetic_energy_percent": {"H": 64, "C": 22, "O": 14}}, {"branches": 2, "range_cm-1": [2503, 2506], "kinetic_energy_percent": {"H": 97}}, {"branches": 2, "range_cm-1": [3358, 3390], "kinetic_energy_percent": {"H": 95}}, {"branches": 2, "range_cm-1": [3526, 3555], "kinetic_energy_percent": {"H": 94}}, {"branches": 2, "range_cm-1": [3605, 3615], "kinetic_energy_percent": {"H": 96}}, {"branches": 2, "range_cm-1": [3671, 3686], "kinetic_energy_percent": {"H": 93}}], "zero_point_energy_meV_per_atom": 160.8, "vibrational_free_energy_meV_per_atom": {"50 K": 161, "100 K": 159, "200 K": 150, "298 K": 136, "600 K": 67, "1000 K": -69}, "vibrational_entropy_J_per_K_mol_atoms": {"50 K": 1.7, "100 K": 5.0, "200 K": 11.1, "298 K": 16.1, "600 K": 27.4, "1000 K": 37.5}, "isochoric_heat_capacity_J_per_K_mol_atoms": {"50 K": 3.1, "100 K": 6.7, "200 K": 11.0, "298 K": 13.8, "600 K": 18.4, "1000 K": 21.0}, "isochoric_specific_heat_at_298_K_J_per_g_K": 0.688, "mean_on_site_force_constant_N_per_m": {"Pr": 235, "H": 249, "C": 886, "P": 979, "O": 426}, "rms_displacement_along_one_axis_at_298_K_Å": null, "rms_displacement_along_one_axis_at_0_K_Å": null, "rms_displacement_by_axis_at_298_K_Å": null}, "structure": {"cell": {"a": 6.701, "b": 7.092, "c": 7.646, "alpha": 109.89, "beta": 94.69, "gamma": 90.03}, "sites": [["Pr", "2i", 0.1325, 0.2251, 0.4363], ["H", "2i", 0.1765, 0.5188, 0.8357], ["H", "2i", 0.2885, 0.3344, 0.8706], ["H", "2i", 0.3849, 0.7144, 0.3036], ["H", "2i", 0.4413, 0.8382, 0.0603], ["H", "2i", 0.4709, 0.2383, 0.1308], ["C", "2i", 0.068, 0.9122, 0.0011], ["P", "2i", 0.3271, 0.7475, 0.483], ["O", "2i", 0.0605, 0.7621, 0.8541], ["O", "2i", 0.176, 0.9332, 0.1482], ["O", "2i", 0.1814, 0.5753, 0.4705], ["O", "2i", 0.2017, 0.9378, 0.5386], ["O", "2i", 0.2067, 0.3775, 0.7791], ["O", "2i", 0.4417, 0.2234, 1.0001], ["O", "2i", 0.4837, 0.2369, 0.3894]], "relaxed_in": "r²SCAN", "starting_structure": "a measured one from the Crystallography Open Database"}, "ground_state": {"method": "r²SCAN", "program": "our DFT code", "energy_above_hull_meV_per_atom": 118, "magnetic_order_without_4f_moments": "none"}, "notes_on_the_results": {"notes": ["No mode is imaginary at the wavevectors that were calculated. Between them the interpolation dips to 9i cm⁻¹ in a few modes, which is probably its own error. Calculated directly at q = (1/8, 0, −1/8), where it gave 4i, the lowest mode is 16 cm⁻¹.", "The zone's boundary is listed only where a wave doubles the cell. The softest mode there has 59% of its kinetic energy on Pr, 27% on O and 13% on P.", "The displacements are unsettled and may be far off, and the sums at 50 to 200 K are less sure than the rest, since they rest on the longest waves, which the interpolation makes too soft.", "The dispersion's lines are in the reciprocal axes of the conventional cell, and run from Γ up to the wave that doubles the primitive cell. A point with * is interpolated, which is least sure for the lowest branches, and can make a real mode imaginary. At ζ = 0 the longitudinal modes have their shift for that direction. Here the interpolation may well make the lowest modes too soft."]}, "run_times": {"this_property": ["Our DFT code, r²SCAN single point, 461 runs: from 5 s (30 atoms, 48 k-points) to 5.9 min (240 atoms, 12 k-points) on 16 vCPUs, summing to 3.6 h.", "Our DFT code, r²SCAN DFPT permittivity and Born charges with their ground state (30 atoms, 36 k-points): 91 s on 16 vCPUs (AMD EPYC).", "phonopy, phonon spectrum and thermal properties from given force constants (30 atoms): 21 s on 4 vCPUs (AMD EPYC).", "phonopy, phonon density of states from given force constants (30 atoms): 8 s on 4 vCPUs (AMD EPYC).", "phonopy, phonon dispersion from given force constants (30 atoms): 2 s on 4 vCPUs (AMD EPYC).", "Together these used 58 vCPU-hours."]}}